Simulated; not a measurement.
{"formula": "LiNb(PO4)2", "space_group": "C2/m", "property": "refractive index and optical absorption", "method": {"name": "r²SCAN by independent particles, moved to HSE06's gap, without excitons, local fields, phonons or spin–orbit coupling", "program": "dft", "known_error": "In our tests on 54 crystals with direct gaps over 1.2 eV, it missed the refractive index measured below the gap by 3% on average, while Abbe numbers were about a quarter too high, and absorption near the edge was often only half the measured."}, "notes": ["The onsets share the error of HSE06's gap. In our tests on 35 oxides of early transition metals to which it gave over 4 eV, HSE06's gap was always wider than the measured one, mostly an edge of absorption, by 1.0 eV on average.", "The remaining notes are on the crystal's structure and ground state.", "In a wide-gap oxide of Ti, V, Nb, Ta, Mo or W, the gap in r²SCAN is typically 0 to 15% below the measured edge of absorption, by our tests."], "values": {"refractive_index_at_long_wavelengths": 1.64, "electronic_permittivity": 2.71, "refractive_index_at_589_nm": 1.68, "refractive_index_at_589_nm_by_polarisation": {"at 34° from c": 1.65, "along b": 1.68, "at 17° from a": 1.71}, "birefringence_at_long_wavelengths": 0.044, "birefringence_at_589_nm": 0.053, "abbe_number": 23, "onset_of_direct_absorption_at_1_per_μm_eV": 4.66, "onset_above_band_gap_eV": 0.26, "onset_of_direct_absorption_at_10_per_μm_eV": 4.81, "direct_absorption_at_589_nm_per_μm": 0, "efficiency_of_an_ideal_solar_cell_0.5_μm_thick_by_direct_absorption_percent": 0.0}, "structure": {"cell": {"a": 8.688, "b": 5.276, "c": 9.185, "beta": 107.2}, "sites": [["Li", "2a", 0, 0, 0], ["Nb", "2c", 0, 0, 0.5], ["P", "4i", 0.2879, 0, 0.3099], ["O", "4i", 0.1864, 0, 0.4242], ["O", "4i", 0.1862, 0, 0.1492], ["O", "8j", 0.1008, 0.2647, 0.6501]], "relaxed_in": "r²SCAN", "starting_structure": "a calculated one from the Alexandria database"}, "ground_state": {"method": "r²SCAN", "program": "dft", "energy_above_hull_meV_per_atom": 46, "magnetic_order": "none"}, "notes_on_the_results": {"notes": ["Every transition is moved up by 1.09 eV, which makes the least direct gap 4.48 eV, as in HSE06. The band gap in HSE06 is 4.40 eV, and without phonons nothing is absorbed between the two.", "The transition across r²SCAN's least direct gap, at Γ, is forbidden or nearly so: its Kane energy 2|p|²/m is under 0.01 eV. The first transition at that point whose mean Kane energy is 1 eV or more lies 0.35 eV higher.", "Some polarisation reaches 1 per μm at 4.56 eV, and at 4.79 eV all of them do, a spread of 0.23 eV. The first polarisation lies at 39° from c and the last at 36° from a, 75° apart.", "Up to 11 eV, the mean ε₂, smoothed by 0.1 eV, has peaks of 4.2 at 5.5 eV, 0.76 at 8.2 eV and 2.0 at 10.8 eV."]}, "run_times": {"this_property": ["HSE06 single point with band energies (12 atoms, 30 k-points, bands at 4 k-points): 16 s on 16 vCPUs (Intel Xeon).", "r²SCAN single point with independent-particle optics (12 atoms, 96 k-points, 48-point k-mesh for the optics, 84 bands, k·p interpolation between the k-points): 60 s on 4 vCPUs (Intel Xeon).", "r²SCAN single point with independent-particle optics (12 atoms, 96 k-points, 1 k-point for the optics, 26 empty bands): 27 s on 4 vCPUs (Intel Xeon).", "Together these used 10 vCPU-minutes."]}}